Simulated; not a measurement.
{"formula": "Ba2Pd4SnSb3", "space_group": "P-4m2", "property": "plasma frequency and Fermi velocity", "method": {"name": "r²SCAN", "program": "The DFT code and BoltzTraP2 26.3.1", "known_error": "In our tests on 28 metals, its plasma frequencies missed the measured ones by 13% in the median and were mostly too high, most of all in the magnets Fe and FeSn, at 1.7 and 2.6 times the measured."}, "notes": ["BoltzTraP2 interpolated the bands from 544 irreducible k-points. The sums over the Fermi surface are at 300 K, without spin–orbit coupling. The plasma frequency is Drude's, unscreened. All electrons are taken to have one mean free path λ, which isn't calculated. Correlations that make electrons heavier are left out."], "values": {"plasma_frequency_eV": 4.19, "rms_fermi_velocity_1e5_m_per_s": 5.79, "resistivity_times_mean_free_path_1e-16_ohm_m2": 16.8, "lowest_plasma_frequency_eV": 2.51, "highest_plasma_frequency_eV": 4.81, "resistivity_times_mean_free_path_along_best_axis_1e-16_ohm_m2": 13.0, "resistivity_times_mean_free_path_along_worst_axis_1e-16_ohm_m2": 39.6}, "structure": {"cell": {"a": 4.74, "c": 10.882}, "sites": [["Ba", "2g", 0, 0.5, 0.2438], ["Pd", "1a", 0, 0, 0], ["Pd", "1b", 0.5, 0.5, 0], ["Pd", "2g", 0, 0.5, 0.6259], ["Sn", "1c", 0.5, 0.5, 0.5], ["Sb", "1d", 0, 0, 0.5], ["Sb", "2g", 0, 0.5, 0.8769]], "relaxed_in": "r²SCAN", "starting_structure": "a calculated one from the Alexandria database"}, "ground_state": {"method": "r²SCAN", "program": "dft", "energy_above_hull_meV_per_atom": 0, "magnetic_order": "none"}, "notes_on_the_results": {"notes": ["The plasma frequency is 4.81 eV in the ab plane and 2.51 along c, with a root mean square of 4.19. On their own k-mesh, these sums have 0.49 states per eV and atom at the Fermi level.", "The resistivity times λ is 13.0 × 10⁻¹⁶ Ω m² in the ab plane and 39.6 along c, with a harmonic mean of 16.8."]}, "run_times": {"this_property": ["r²SCAN single point with band energies (10 atoms, 196 k-points, bands at 40 k-points): 30 s on 4 vCPUs (AMD EPYC).", "r²SCAN single point with band energies, 6 runs (10 atoms, 196 k-points): from 13 s (bands at 92 k-points) to 42 s (bands at 320 k-points) on 16 vCPUs (AMD EPYC), summing to 3.1 min.", "BoltzTraP2, band interpolation and Boltzmann transport, 4 runs (10 atoms, 6 bands): from 4 s (40 irreducible k-points) to 6 s (544 irreducible k-points) on 4 vCPUs (AMD EPYC), summing to 19 s.", "Together these used 53 vCPU-minutes."]}}